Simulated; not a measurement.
{"material": "Fm-3m Au(100) on R-3m Ti₈C₅(01-12)", "family": "joints between two conductors", "design": {"substrate": "Ti8C5", "film": "Au", "fit": 1}, "method": "One abrupt interface between two stoichiometric slabs in vacuum, at 0 K, with the film strained to the substrate. Indices are on the axes of each space group's standard setting. Each crystal was relaxed beforehand in r²SCAN+rVV10 in VASP. The learned potential PET-MAD ranked its faces and endings, and with D3 chose the arrangement, and but for magnetic metals and some other magnets set the film's thinning and inner displacements and each slab's far face, which DFT holds as they are. r²SCAN+rVV10 in our DFT code (PAW, 480 eV, dipole correction) relaxed up to 6 Å on each side of the interface, and the same atoms of each slab alone, for up to three pairs of endings. The values are those of the pair with the highest work of separation less the cost of its two cuts, which is the potential's less what the bare slabs gain in DFT.", "check_against_measurements": {"summary": "The works were compared with published values for 30 pairs. The 6 pairs of solid elements, whose values rest on estimated surface energies, were 0.27 J/m² off (root mean square), but the 24 of a metal on a carbide, nitride or boride, mostly measured as liquid drops and then raised by 28% (the median by which the solid metals' calculated surface energies exceed their liquids' measured surface tensions), were 1.3 J/m² too high on average, and their differences hardly beat predicting none (1.15 against 1.26 J/m²). The work functions of 41 faces, nearly all of elements, were 0.31 eV off, and 0.11 eV too low on average. Works between other compounds, and the distance, are unchecked. About a fifth of the library was added after this comparison: most of its magnets, ordered alloys and semimetals, every crystal of over 24 atoms, and those with Pr, Nd or a noble gas.", "properties": {"work of separation": {"bar": "missed, with an error in a change of 1.18 J/m², against a bar of 0.45 and 1.44 for predicting no change", "least_change_taken_as_resolved": "1.45 J/m²"}, "contact potential": {"bar": "missed, with an error in a change of 0.41 eV, against a bar of 0.30 and 0.82 for predicting no change", "least_change_taken_as_resolved": "0.45 eV"}}}, "warnings": ["Nothing tests how far the two crystals would react in time, or whether this interface could be grown. Other faces, endings or oxygen contents can give very different values."], "substrate": {"formula": "Ti8C5", "space_group": "R-3m", "lattice_lengths_A": [6.117, 6.117, 14.826], "face": "(01-12)", "cells_in_the_ending": 1, "outer_planes_before_relaxing": "Ti₄C₂, Ti₄C₃ at 2.2 Å", "on_the_relaxed_bare_face": "each element's outermost atom lies at a depth of 0.0 Å for C and 0.1 Å for Ti", "bare_work_function_eV": 3.69}, "film": {"formula": "Au", "space_group": "Fm-3m", "lattice_lengths_A": [4.112, 4.112, 4.112], "face": "(100)", "cells_in_the_ending": 1, "outer_planes_before_relaxing": "Au, Au at 2.1 Å", "note": "The lattice lengths are the unstrained crystal's, and the bare levels the strained film's.", "bare_work_function_eV": 5.13}, "fit": "9 cells of Au(100) on 2 of Ti₈C₅(01-12), with [01-1] along [2-201], in 74.3 Å² and 132 atoms; the film is strained by −0.8% and −1.5% in the plane and +1.8% along its normal", "values": {"work_of_separation_J_per_m2": 2.74, "shortest_distance_across_A": 2.41, "contact_potential_eV": 1.44}, "standard_errors": {}, "definitions": {"work_of_separation_J_per_m2": "The energy to part the interface into two relaxed slabs, with the film still strained.", "shortest_distance_across_A": "The shortest distance between an atom of the substrate and one of the film.", "contact_potential_eV": "The film's work function less the substrate's, on the bare faces that join."}, "search": ["the learned potential PET-MAD, with D3's dispersion, relaxed 32 placings of 2 pairs of endings, and has a work of separation of 3.02 J/m² for this one", "Ti₈C₅ ends, before relaxing and in one cell of its face, in Ti₄C₂, Ti₄C₃ at 2.2 Å"], "other_endings": ["in the same DFT with Ti₈C₅ ending in Ti₄C₃, Ti₄C₂ at 2.2 Å, which ranks 0.43 J/m² behind: contact potential +1.07 eV and work of separation 2.32 J/m², with a bare work function of 4.06 eV for Ti₈C₅ and Au–C nearest across (its joined cell's furthest atom, of Au, moved 0.52 Å)"], "bonding": "shortest distance across 2.41 Å (Au–C, the film's atom first); contacts within 1.17 times their covalent radii and 0.7 Å of both atoms' shortest: Au–C 2.7 per nm² at 2.41 Å, Au–Ti 26.9 per nm² at 2.61–3.21 Å", "structure": {"cell_A": [[6.074, 6.117, 0.0], [-6.074, 6.117, 0.0], [0.0, 0.0, 38.4]], "symbols": "Ti Ti C C C Ti Ti Ti Ti C C Ti Ti Ti Ti C C C Ti Ti Ti Ti C C Ti Ti Ti Ti C C C Ti Ti Ti Ti C C Ti Ti Ti Ti C C C Ti Ti Ti Ti C C Ti Ti Ti Ti C C C Ti Ti Ti Ti C C Ti Ti Ti Ti C C C Ti Ti Ti Ti C C Ti Ti Au Au Au Au Au Au Au Au Au Au Au Au Au Au Au Au Au Au Au Au Au Au Au Au Au Au Au Au Au Au Au Au Au Au Au Au Au Au Au Au Au Au Au Au Au Au Au Au Au Au Au Au Au Au", "substrate_atoms": 78, "positions_from_the_learned_potential_A": [[-1.57, 10.65, 7.52], [-1.57, 7.7, 7.52], [2.96, 3.06, 7.38], [-0.13, 6.11, 7.37], [-0.11, 9.17, 7.44], [1.36, 1.58, 7.53], [1.36, 4.53, 7.53], [-0.03, 9.17, 9.59], [2.87, 3.06, 9.6], [1.42, 1.53, 9.59], [1.42, 4.59, 9.59], [-0.03, 6.12, 9.61], [-3.21, 6.12, 9.62], [-4.6, 7.6, 11.68], [1.48, 4.63, 11.68], [-0.08, 6.12, 11.73], [2.96, 3.06, 11.72], [-3.12, 6.12, 11.73], [4.43, 4.63, 11.79], [-1.64, 7.61, 11.79], [-3.04, 6.12, 13.83], [-0.16, 6.12, 13.88], [4.49, 4.59, 13.87], [-1.59, 7.65, 13.88], [-3.02, 9.18, 13.88], [-0.14, 9.17, 13.92], [-1.53, 10.67, 15.96], [-1.53, 7.69, 15.98], [2.98, 3.06, 16.02], [-0.05, 6.12, 16.04], [-0.05, 9.18, 16.01], [1.44, 1.57, 16.04], [1.42, 4.55, 16.04], [0.08, 3.03, 18.1], [2.9, 3.07, 18.08], [1.49, 1.51, 18.17], [1.49, 4.61, 18.18], [-6.04, 6.12, 18.07], [-3.22, 6.12, 18.37], [-1.57, 4.53, 7.52], [-1.57, 1.59, 7.52], [2.96, 9.17, 7.38], [5.95, 6.11, 7.37], [-0.11, 3.06, 7.44], [1.36, 7.7, 7.53], [1.36, 10.64, 7.53], [-0.03, 3.06, 9.59], [2.87, 9.17, 9.6], [1.42, 7.64, 9.59], [1.42, 10.7, 9.59], [6.05, 6.12, 9.61], [2.86, 6.12, 9.62], [1.48, 7.6, 11.68], [-4.6, 4.63, 11.68], [5.99, 6.12, 11.73], [2.96, 9.17, 11.72], [2.96, 6.12, 11.73], [-1.64, 4.63, 11.79], [4.43, 7.61, 11.79], [3.03, 6.12, 13.83], [5.92, 6.12, 13.87], [-1.59, 4.59, 13.88], [4.49, 7.64, 13.87], [-3.02, 3.06, 13.88], [-0.14, 3.06, 13.92], [-1.53, 4.55, 15.98], [-1.53, 1.57, 15.96], [2.98, 9.17, 16.02], [6.03, 6.12, 16.01], [-0.05, 3.05, 16.02], [1.42, 7.69, 16.04], [1.44, 10.67, 16.04], [0.07, 9.2, 18.1], [2.89, 9.16, 18.08], [1.49, 7.63, 18.18], [1.49, 10.72, 18.17], [0.07, 6.12, 18.11], [2.91, 6.11, 18.28], [0.75, 10.19, 31.03], [-1.28, 10.19, 28.94], [0.75, 10.2, 26.83], [-1.26, 10.2, 24.74], [0.71, 10.16, 22.58], [-1.48, 10.5, 19.81], [-3.3, 6.11, 31.03], [-5.33, 6.11, 28.94], [-3.3, 6.12, 26.83], [-5.32, 6.12, 24.72], [-3.28, 6.12, 22.69], [-5.32, 6.12, 20.69], [-1.28, 8.15, 31.03], [-3.3, 8.15, 28.94], [-1.27, 8.16, 26.83], [-3.29, 8.16, 24.73], [-1.25, 8.19, 22.55], [-3.25, 8.17, 20.57], [2.77, 8.15, 31.03], [0.75, 8.15, 28.94], [2.78, 8.16, 26.83], [0.74, 8.17, 24.74], [2.79, 8.22, 22.67], [0.69, 8.13, 20.49], [-1.28, 4.08, 31.03], [-3.3, 4.07, 28.94], [-1.27, 4.08, 26.83], [-3.29, 4.09, 24.73], [-1.26, 4.06, 22.55], [-3.25, 4.07, 20.57], [0.75, 6.11, 31.03], [-1.28, 6.11, 28.94], [0.75, 6.12, 26.83], [-1.29, 6.12, 24.77], [0.65, 6.12, 22.73], [-1.36, 6.12, 20.39], [4.8, 6.11, 31.03], [2.77, 6.11, 28.94], [4.8, 6.12, 26.83], [2.78, 6.12, 24.73], [4.83, 6.13, 22.65], [2.69, 6.12, 20.9], [0.75, 2.04, 31.03], [-1.28, 2.04, 28.94], [0.75, 2.04, 26.83], [-1.27, 2.05, 24.74], [0.72, 2.09, 22.58], [-1.48, 1.73, 19.81], [2.77, 4.08, 31.03], [0.75, 4.07, 28.94], [2.78, 4.08, 26.83], [0.74, 4.07, 24.74], [2.8, 4.02, 22.67], [0.69, 4.11, 20.49]], "relaxed_positions_A": [[-1.57, 10.65, 7.52], [-1.57, 7.7, 7.52], [2.96, 3.06, 7.38], [-0.13, 6.11, 7.37], [-0.11, 9.17, 7.44], [1.36, 1.58, 7.53], [1.36, 4.53, 7.53], [-0.03, 9.17, 9.59], [2.87, 3.06, 9.6], [1.42, 1.53, 9.59], [1.42, 4.59, 9.59], [-0.03, 6.12, 9.61], [-3.21, 6.12, 9.62], [-4.6, 7.6, 11.68], [1.48, 4.63, 11.68], [-0.08, 6.12, 11.73], [2.96, 3.06, 11.72], [-3.12, 6.12, 11.73], [4.43, 4.63, 11.79], [-1.64, 7.61, 11.79], [-3.03, 6.12, 13.83], [-0.14, 6.12, 13.89], [4.5, 4.59, 13.88], [-1.58, 7.65, 13.89], [-3.01, 9.18, 13.88], [-0.12, 9.17, 13.93], [-1.52, 10.67, 15.96], [-1.51, 7.69, 15.99], [2.99, 3.07, 16.04], [-0.03, 6.12, 16.05], [-0.03, 9.18, 16.02], [1.45, 1.58, 16.05], [1.43, 4.54, 16.08], [0.08, 3.02, 18.14], [2.94, 3.08, 18.11], [1.52, 1.51, 18.17], [1.49, 4.6, 18.23], [-6.03, 6.12, 18.12], [-3.2, 6.12, 18.37], [-1.57, 4.53, 7.52], [-1.57, 1.59, 7.52], [2.96, 9.17, 7.38], [5.95, 6.11, 7.37], [-0.11, 3.06, 7.44], [1.36, 7.7, 7.53], [1.36, 10.64, 7.53], [-0.03, 3.06, 9.59], [2.87, 9.17, 9.6], [1.42, 7.64, 9.59], [1.42, 10.7, 9.59], [6.05, 6.12, 9.61], [2.86, 6.12, 9.62], [1.48, 7.6, 11.68], [-4.6, 4.63, 11.68], [5.99, 6.12, 11.73], [2.96, 9.17, 11.72], [2.96, 6.12, 11.73], [-1.64, 4.63, 11.79], [4.43, 7.61, 11.79], [3.04, 6.12, 13.83], [5.93, 6.12, 13.88], [-1.58, 4.59, 13.89], [4.5, 7.65, 13.88], [-3.01, 3.06, 13.88], [-0.12, 3.06, 13.93], [-1.51, 4.54, 15.99], [-1.52, 1.56, 15.96], [2.99, 9.16, 16.04], [6.05, 6.12, 16.04], [-0.03, 3.05, 16.02], [1.43, 7.69, 16.08], [1.45, 10.66, 16.05], [0.08, 9.22, 18.14], [2.94, 9.15, 18.11], [1.49, 7.63, 18.23], [1.52, 10.72, 18.17], [0.05, 6.12, 18.15], [2.91, 6.12, 18.33], [0.74, 10.19, 30.99], [-1.29, 10.19, 28.91], [0.74, 10.2, 26.8], [-1.27, 10.18, 24.72], [0.68, 10.12, 22.58], [-1.44, 10.4, 19.95], [-3.31, 6.11, 30.99], [-5.34, 6.11, 28.91], [-3.31, 6.12, 26.8], [-5.33, 6.12, 24.72], [-3.3, 6.12, 22.72], [-5.35, 6.12, 20.75], [-1.29, 8.15, 30.99], [-3.31, 8.15, 28.91], [-1.28, 8.16, 26.8], [-3.31, 8.16, 24.72], [-1.27, 8.15, 22.54], [-3.33, 8.15, 20.6], [2.76, 8.15, 30.99], [0.74, 8.15, 28.91], [2.77, 8.16, 26.8], [0.74, 8.17, 24.73], [2.8, 8.23, 22.68], [0.74, 8.06, 20.49], [-1.29, 4.07, 30.99], [-3.31, 4.07, 28.91], [-1.28, 4.08, 26.8], [-3.31, 4.09, 24.72], [-1.27, 4.09, 22.54], [-3.33, 4.09, 20.6], [0.74, 6.11, 30.99], [-1.29, 6.11, 28.91], [0.74, 6.12, 26.8], [-1.3, 6.12, 24.74], [0.66, 6.12, 22.72], [-1.4, 6.12, 20.41], [4.79, 6.11, 30.99], [2.76, 6.11, 28.91], [4.79, 6.12, 26.8], [2.77, 6.12, 24.72], [4.83, 6.12, 22.72], [2.75, 6.12, 20.93], [0.74, 2.03, 30.99], [-1.29, 2.03, 28.91], [0.74, 2.04, 26.8], [-1.27, 2.06, 24.72], [0.68, 2.12, 22.58], [-1.44, 1.84, 19.95], [2.76, 4.07, 30.99], [0.74, 4.07, 28.91], [2.77, 4.08, 26.8], [0.74, 4.08, 24.74], [2.8, 4.01, 22.68], [0.74, 4.18, 20.49]], "largest_force_eV_per_A": 0.033}, "run_times": ["structure search with the learned potential PET-MAD and D3 (132 atoms): 191 s on 16 vCPUs (AMD EPYC).", "r²SCAN+rVV10 relaxation of a slab in our DFT code, 5 runs (54 to 132 atoms): 109 to 684 s each on 16 vCPUs (Intel Xeon).", "r²SCAN+rVV10 single point of a slab in our DFT code, 5 runs (54 to 132 atoms): 32 to 338 s each on 16 vCPUs (AMD EPYC)."]}